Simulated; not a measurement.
{"step": "SiH3Cl* → SiH2Cl* + H*", "covered_by": "CH3O*, 12 in the cell, or 7.9 a nm²", "face": "TaSi₂(10-12)", "about": "Part of a network of reactions for the thermal atomic layer deposition of TaSi2 on itself. The slab was cut from the crystal at rev-vdW-DF2's lattice (a = 4.800, c = 6.586 Å), and is 7.6 Å thick, with its lowest 52% of atoms held and Si outermost. In rev-vdW-DF2 it had the lowest surface energy of 24 endings of 6 low-index faces that aren't polar, each in its smallest cell, at chemical potentials midway between those of the film's equilibria with its two neighbouring solids. In rev-vdW-DF2's tests of this slab with Cl, CO and an adatom, a finer k-mesh than the energies' moved an energy of adsorption by up to 0.009 eV (0.6%), a wider cell (where the site was the same) by 0.01 eV (0.7%), and more held layers by 0.06 eV (3.8%), where the percentages are of those energies' mean size.", "method": "Plane-wave PAW DFT in our DFT code. rev-vdW-DF2 made the structures and vibrations, from starts that learned potentials proposed, and r²SCAN+rVV10, optB88-vdW and RPBE are single points on those structures. optB88-vdW is close kin to rev-vdW-DF2, so their agreement shows little. RPBE has no dispersion, so it binds large fragments too weakly, to the slab and to each other. A star marks what is adsorbed. Energies are electronic, with no zero-point energy unless they say so. PET-MAD ran with D3 dispersion. The slab is Ta27Si60, with its lowest 45 atoms held, in a cell of 1.53 nm² by 25 Å, with a dipole correction. Its k-mesh is 2×2 shifted for structures and 3×3 shifted for energies, which are extrapolated from a Gaussian smearing of 0.2 eV. Each energy had a search for lower electronic states. rev-vdW-DF2's also tested for a magnet, and the other methods have spin only where it found one. In a bond or a structure the slab's atoms are marked (s) and the layer's (l), and z is from the slab's highest atom under the layer alone. Atoms count as bonded within 1.22 times the sum of their covalent radii plus 0.1 Å, and hollows of different stacking aren't told apart. Wavenumbers are with the slab held still, so by the reduced mass the stretch of a bond to one of its atoms is too low, by up to about half where that atom is much the lighter. The layer is held still too, so the stretch of a heavy atom's bond to one of its light atoms can be several times too low. The layer's copies are spectators, and whatever the equation names is added to them. Every structure has that same count, which stay whole on the slab but are arranged anew, and its energy is taken against the layer alone, as its own search arranged it, which needn't be the lowest way. What is added can squeeze the spectators into the rest of a small cell, which can cost more than on a wide face at this coverage. Only a metal atom that is added, bare or in a complex, may bond to spectators, and not if one of its ligands is their like. Any other bond to one counts as another species, and so as another step. Whether such a layer would form, or last at a process's temperature, isn't tested here. Each reactant and product is at its lowest found, in a cell of its own with the whole layer. But SiH3Cl* was sought by landing the free molecule, so a lower form may lie behind a barrier. A path may pass through such a form, and the values still count from the given one.", "the_layer_alone_in_rev-vdW-DF2": {"copies_by_their_bonds": {"O to 1 Si and 1 Ta": 7, "O to 1 Si": 5}, "it_rebuilds_the_face": "It moves atoms of the slab by up to about 1.5 Å."}, "search": "The learned potential PET-MAD began 18 scans and 40 guesses with the bonds half made, tried tops in 64 further arrangements of the spectators, and refined the lowest. DFT tried 3 of its lowest paths, and a lower one may exist. Moves between sites, of the spectators too, are taken to be faster than the step.", "known_errors": ["Against 15 barriers of small molecules on Ru, Rh, Ir and NiAl, derived from measurements (three are those of functionals that match molecular beams, one of them RPBE), the mean absolute error was 0.41 eV (46% of the mean size) in rev-vdW-DF2, 0.50 (55%) in r²SCAN+rVV10, 0.35 (39%) in optB88-vdW and 0.16 (18%) in RPBE. On average rev-vdW-DF2 put the 7 from the gas 0.56 eV (77%) too low, the 5 splittings on the surface 0.29 eV (31%) too low and the 3 recombinations 0.28 eV (22%) too high. In rev-vdW-DF2, 29 differences between them of over 0.2 eV (0.87 on average) were 58% off, and 86% had the right sign. So rev-vdW-DF2 missed our pass mark (0.2 eV and 25%, with differences under 50% off and 85% right in sign). RPBE met it. Trends between faces are barely tested. No measured case had a halogen, a precursor or a large ligand, or was on Mo or a silicide.", "That check is of clean faces. Among spectators only two values were checked, water's binding among O on Ru and CO's barrier to burning among O on Rh (with 0.44 of a layer, against the measured 0.5), and the mean absolute error was 0.18 eV (20% of the mean size) in rev-vdW-DF2, 0.33 (37%) in r²SCAN+rVV10, 0.18 (21%) in optB88-vdW and 0.27 (30%) in RPBE. These are too few for a pass.", "A lower arrangement may exist. A fragment that is no step's reactant has seldom had such a start.", "Of 161 random states and tops on covered faces, a search twice as long from another seed found one lower by over 0.1 eV for 29 (18%), by 1.12 eV at most, and only a higher one for 25. It found one for 1 of the 2 that had none.", "In 14 random cases with no spin in the narrower cells, VASP's r²SCAN+rVV10 gave the saddles' heights over their two ends within 0.008 eV of this program's on average (1.0% of their mean size), and 0.04 eV at worst."], "outcome": "The top is a saddle that was converged on DFT's forces, with a negative curvature along its mode. DFT relaxations from its two sides gave the structures before and after it. Those could stop at 0.05 eV/Å, so either may be a shelf and no true minimum. The saddle's mode hardly changes the reacting Si–H distance, so it's mainly another motion, such as a turn, a slide or an approach to the slab.", "top_above_the_reactants_eV": {"covered": {"rev-vdW-DF2": 0.31, "r²SCAN+rVV10": 0.36, "optB88-vdW": 0.22, "RPBE": 0.15, "range": "0.21 eV, 81% of their mean size (0.14 eV without RPBE)"}, "clean": {"rev-vdW-DF2": 0.04, "r²SCAN+rVV10": 0.05, "optB88-vdW": 0.05, "RPBE": 0.05}}, "top_above_the_free_molecule_eV": {"covered": {"r²SCAN+rVV10": -0.44, "optB88-vdW": -0.1, "RPBE": 1.09, "signs": "differ, but only by RPBE's"}, "clean": {"rev-vdW-DF2": -0.92, "r²SCAN+rVV10": -0.98, "optB88-vdW": -0.75, "RPBE": -0.15}}, "top_above_the_products_eV": {"covered": {"rev-vdW-DF2": 0.53, "r²SCAN+rVV10": 0.44, "optB88-vdW": 0.44, "RPBE": 0.39, "range": "0.14 eV, 31% of their mean size (0.09 eV without RPBE)"}, "clean": {"rev-vdW-DF2": 0.45, "r²SCAN+rVV10": 0.55, "optB88-vdW": 0.37, "RPBE": 0.38}}, "reaction_energy_eV": {"covered": {"rev-vdW-DF2": -0.22, "r²SCAN+rVV10": -0.08, "optB88-vdW": -0.23, "RPBE": -0.23, "range": "0.15 eV, 79% of their mean size (0.15 eV without RPBE)", "signs": "agree"}, "clean": {"rev-vdW-DF2": -0.41, "r²SCAN+rVV10": -0.5, "optB88-vdW": -0.32, "RPBE": -0.33}}, "rise_of_the_top_from_the_clean_face_eV": {"r²SCAN+rVV10": 0.54, "optB88-vdW": 0.66, "RPBE": 1.24, "signs": "agree"}, "rates": {"about": "By transition-state theory, at kT/h over the highest in free energy of the top and the two sides, with no tunnelling, diffusion or count of equivalent paths. Where two fragments meet, a constant is per site, and is to be multiplied by both coverages. The adsorbate's atoms vibrate harmonically on a rigid slab, with imaginary modes and those under 50 cm⁻¹ raised to that, which understates the entropy of what is loosely bound. They leave out the layer's own vibrations and the entropy of its arrangements.", "°C": [200, 300, 400], "forward": {"rev-vdW-DF2_zero_point_change_to_the_top_eV": -0.02, "rev-vdW-DF2_prefactor_over_the_top_at_300_°C_per_s": "3.7e+12", "log10_rate_constant_per_s": {"rev-vdW-DF2": [9.5, 10.0, 10.4], "r²SCAN+rVV10": [8.9, 9.6, 10.1], "optB88-vdW": [10.4, 10.8, 11.1], "RPBE": [11.1, 11.4, 11.6], "range": [2.2, 1.8, 1.5], "range_without_RPBE": [1.5, 1.2, 1.0]}}, "backward": {"rev-vdW-DF2_zero_point_change_to_the_top_eV": -0.04, "rev-vdW-DF2_prefactor_over_the_top_at_300_°C_per_s": "2.6e+12", "log10_rate_constant_per_s": {"rev-vdW-DF2": [7.2, 8.1, 8.8], "r²SCAN+rVV10": [8.1, 8.9, 9.5], "optB88-vdW": [8.1, 8.9, 9.4], "RPBE": [8.7, 9.4, 9.9], "range": [1.5, 1.3, 1.1], "range_without_RPBE": [0.9, 0.8, 0.7]}}, "from_the_gas": {"about": "Of an ideal gas that is trapped at every collision, and then either leaves or takes this step, on 15 sites a nm². It assumes a free way to where the path begins, which may be a ready hole in the layer, so the real chance may be orders of magnitude lower.", "collisions_per_site_and_s_at_10_Pa": [9900.0, 9000.0, 8300.0], "log10_chance_per_collision_if_the_way_in_is_free": {"rev-vdW-DF2": [-4.3, -4.3, -4.3], "r²SCAN+rVV10": [-0.5, -1.1, -1.5], "optB88-vdW": [-4.0, -4.1, -4.1], "RPBE": [-16.7, -14.6, -13.0], "range": [16.2, 13.5, 11.5], "range_without_RPBE": [3.8, 3.2, 2.8]}}}, "in_rev-vdW-DF2": {"apart": {"SiH3Cl*": "Si to 1 Si and 1 Ta; H to 1 Ta; Cl to 1 Ta", "H*": "H to 1 Si and 1 Ta", "SiH2Cl*": "Si to 1 Si and 1 Ta; H to 1 Ta"}, "along_the_path": {"before": {"eV_against_the_top_on_the_structures_mesh": -0.11, "parting_Si1–H2_Å": 1.83, "bonded": "Si to 1 Si and 1 Ta; H to 1 Ta; Cl to 1 Ta"}, "top": {"eV_against_the_top_on_the_structures_mesh": 0.0, "parting_Si1–H2_Å": 2.19, "bonded": "Si to 1 Ta; H to 1 Si and 1 Ta; Cl to 1 Ta"}, "after": {"eV_against_the_top_on_the_structures_mesh": -0.26, "parting_Si1–H2_Å": 2.29, "bonded": "Si to 1 Ta; H to 1 Si and 1 Ta; Cl to 1 Ta"}}, "at_the_top": {"bonds_to_the_slab_Å": {"Si1–Ta(s)": [2.57], "H2–Ta(s)": [1.85], "H2–Si(s)": [1.85], "Cl5–Ta(s)": [2.69]}, "own_bonds_Å": {"Si1–H3": 1.51, "Si1–H4": 1.5, "Si1–Cl5": 2.26}, "bader_charge_e": -0.87, "bader_charges_e": {"Si1": 1.59, "H2": -0.45, "H3": -0.65, "H4": -0.65, "Cl5": -0.71}, "work_function_eV": {"the_layer_alone": 3.07, "with_it": 3.19}, "wavenumbers_cm-1": "122 144 179 199 279 322 464 570 651 690 748 974 1558 2088 2138", "to_the_nearest_spectators_Å": ["H4–H(l) 1.83", "H3–H(l) 1.97", "Cl5–C(l) 3.00"], "structure_Å": "Si1 0.00 0.00 0.55; H2 -0.18 1.86 -0.60; H3 -1.20 -0.46 1.33; H4 0.61 0.87 1.60; Cl5 1.27 -1.82 0.97; Ta(s) 0.14 0.62 -1.94; Si(s) 1.06 3.12 -1.16; Ta(s) 1.60 -2.39 -1.63; H(l) 1.93 2.08 2.01; H(l) -3.09 -0.94 1.63; C(l) -1.01 -3.35 2.18"}}, "notes": ["In RPBE the reactant lies above the free molecule at this structure, so barriers and rates from that state mean little there."], "doubts": ["The barrier to getting through the layer from the gas has no estimate here, and may be what limits this step.", "Some of these results are doubtful; see the notes after them."], "notes_on_the_results": {"doubts": ["SiH3Cl*, with the layer, moves an atom of the slab by about 1.55 Å, so it doesn't simply lie on the face as that was cut.", "In rev-vdW-DF2 1 of 7 starts of SiH3Cl* didn't stay as they were. The lowest of those became SiH2Cl* + H*, 0.08 eV above the given state, which may be short-lived.", "On PET-MAD 35 of 112 starts of SiH3Cl* broke up, so it may split where it reaches the slab, as most of those starts put it in a ready hole in the layer. Its state is only the lowest that stayed whole.", "On PET-MAD 7 of 40 starts of SiH3Cl* on the clean face broke up, so it may split as it lands. Its state is only the lowest that stayed whole.", "H*, with the layer, moves an atom of the slab by about 1.41 Å, so it doesn't simply lie on the face as that was cut.", "SiH2Cl*, with the layer, moves an atom of the slab by about 1.39 Å, so it doesn't simply lie on the face as that was cut.", "On a rigid slab the saddle has no imaginary mode, so its lowest one is left out of the rates.", "The top, with the layer, moves an atom of the slab by about 1.59 Å, so it doesn't simply lie on the face as that was cut."]}, "run_times": ["a search for a fragment's layers with the learned potential PET-MAD (197 atoms): 11,168 s on 16 vCPUs (AMD EPYC).", "anneals by molecular dynamics, and relaxations with a learned potential, and not DFT (147 atoms): 72 s on one shared H100.", "relaxations with a learned potential, and not DFT (147 atoms): 4 s on one shared H100.", "rev-vdW-DF2 relaxation of a slab in our DFT code, 5 runs (147 atoms): 308 to 552 s each on 16 vCPUs (AMD EPYC, Intel Xeon).", "rev-vdW-DF2 single point on a slab in our DFT code, with a search for lower electronic states, 3 runs (147 to 152 atoms): 45 to 538 s each on 16 vCPUs (AMD EPYC, Intel Xeon).", "a search for a fragment's poses with the learned potential PET-MAD (92 atoms): 499 s on 16 vCPUs (AMD EPYC).", "a search for a step's saddles with the learned potential PET-MAD, 2 runs (92 to 152 atoms): 493 to 2,398 s each on 16 vCPUs (AMD EPYC).", "a search for a fragment's poses among spectators with the learned potential PET-MAD (152 atoms): 2,460 s on 16 vCPUs (AMD EPYC).", "rev-vdW-DF2 search for a saddle and its ends in our DFT code, with the learned potential PET-MAD choosing the steps (152 atoms): 6,547 s on 16 vCPUs (Intel Xeon).", "r²SCAN+rVV10 single point on a slab in our DFT code, with a search for lower electronic states, 2 runs (147 to 152 atoms): 208 to 237 s each on 16 vCPUs (AMD EPYC).", "optB88-vdW single point on a slab in our DFT code, with a search for lower electronic states, 2 runs (147 to 152 atoms): 119 to 154 s each on 16 vCPUs (AMD EPYC, Intel Xeon).", "RPBE single point on a slab in our DFT code, with a search for lower electronic states, 2 runs (147 to 152 atoms): 87 to 90 s each on 16 vCPUs (AMD EPYC, Intel Xeon).", "rev-vdW-DF2 force constants of an adsorbate by finite differences in our DFT code (152 atoms): 843 s on 16 vCPUs (Intel Xeon)."]}